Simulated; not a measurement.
{"formula": "ZnCr5S8", "space_group": "I-4m2", "property": "magnetic ordering temperature, exchange couplings and magnons", "method": {"name": "r²SCAN fit to collinear orders' energies, with a classical Monte Carlo", "program": "The DFT code and UppASD 6.0.2", "known_error": "On insulators in our tests, it came within a quarter of the measured ordering temperature for 8 of 17, and was mostly too high."}, "notes": ["The couplings are from the energies of collinear orders, with the relaxed crystal held. 23 runs were made, in cells of up to 56 atoms. The k-meshes have 16 to 36 points.", "The Curie–Weiss temperature is much rougher than an ordering temperature, and can have the wrong sign where couplings compete.", "A coupling's neighbours are the number of such pairs that an atom of its first site has, on average.", "For Cr, Mn, Fe and Ni, r²SCAN's couplings are about 1.2 to 2.2 times too strong (judging by Alaei et al., arXiv:2504.15764). Classical spins order too low, which partly hides that in the temperature.", "An element's sites are numbered as they come in the structure.", "The remaining notes are on the crystal's structure and ground state.", "r²SCAN can choose the wrong magnetic order, or give one to a crystal that really has none."], "caution": "The crystal's structure or ground state is in some doubt; see the notes after the results.", "values": {"curie_temperature_K": 217, "mean_field_temperature_K": 348, "curie_weiss_temperature_K": 345, "model_keeps_the_order": true, "magnon_bandwidth_meV": 94, "spin_wave_stiffness_meV_Å2": 86, "exchange_stiffness_pJ_per_m": 2.2, "mean_spins_with_what_they_induce_μB": {"Cr1": 4.0, "Cr2": 3.0}, "chief_couplings": [{"pair": "Cr2–Cr2", "distance_Å": 3.51, "neighbours": 4, "J_meV": 4.7}, {"pair": "Cr2–Cr2", "distance_Å": 3.61, "neighbours": 1, "J_meV": 5.7}, {"pair": "Cr2–Cr2", "distance_Å": 3.62, "neighbours": 1, "J_meV": 14.7}, {"pair": "Cr2–Cr2", "distance_Å": 6.03, "neighbours": 4, "J_meV": 0.42}, {"pair": "Cr2–Cr2", "distance_Å": 6.2, "neighbours": 4, "J_meV": -0.38}, {"pair": "Cr2–Cr2", "distance_Å": 6.2, "neighbours": 4, "J_meV": 0.13}, {"pair": "Cr2–Cr2", "distance_Å": 7.03, "neighbours": 4, "J_meV": -1.2}, {"pair": "Cr1–Cr2", "distance_Å": 4.04, "neighbours": 4, "J_meV": 2.6}, {"pair": "Cr1–Cr2", "distance_Å": 4.22, "neighbours": 8, "J_meV": 17.5}, {"pair": "Cr1–Cr2", "distance_Å": 6.52, "neighbours": 4, "J_meV": 0.9}, {"pair": "Cr1–Cr2", "distance_Å": 6.62, "neighbours": 8, "J_meV": -1.7}, {"pair": "Cr1–Cr1", "distance_Å": 7.03, "neighbours": 8, "J_meV": 0.9}, {"pair": "Cr1–Cr1", "distance_Å": 7.23, "neighbours": 4, "J_meV": -1.7}]}, "structure": {"cell": {"a": 7.228, "c": 9.652}, "sites": [["Zn", "2a", 0, 0, 0], ["Cr", "2c", 0, 0.5, 0.25], ["Cr", "8i", 0.2506, 0, 0.3755], ["S", "8i", 0.2195, 0, 0.6263], ["S", "8i", 0.2746, 0, 0.1282]], "relaxed_in": "r²SCAN", "starting_structure": "a calculated one from the Alexandria database"}, "ground_state": {"method": "r²SCAN", "program": "dft", "energy_above_hull_meV_per_atom": 19, "magnetic_order": "ferromagnetic"}, "notes_on_the_results": {"notes": ["They are fitted to E = −Σ J e·e over pairs of unit vectors, so a positive J favours parallel spins. There are 16 couplings, out to 7.2 Å, which take in those of longer bonds. Of the couplings, 2 are too small to tell from none, and taken as none. The fit misses the energies by 0.21 meV per spin, where those energies span 56 meV per spin.", "All of one atom's couplings add up to: Cr1 +141, Cr2 +70.1 meV.", "In the model this order is stable against every small turn, so no spiral, canting or other order lies lower.", "The magnons are from linear spin-wave theory without anisotropy. Their stiffness is the geometric mean of three principal values that run from 56 to 110 meV Å².", "With the same couplings, quantum spins that all had one S would have mean-field and Curie–Weiss temperatures (S + 1)/S times as large as these classical ones. But the model's moments differ in size, and if the real spins do too, no such factor holds.", "The remaining notes are on the crystal's structure and ground state.", "The crystal's relaxation began in space group F-43m with 14 atoms in the primitive cell, and didn't keep that symmetry.", "The gap depends on the magnetic order: on the k-points of the final runs in r²SCAN, an order with opposed spins at +6.9 meV per Cr has a gap about 0.5 eV wider than the given order's.", "Calculated moments can open a gap as narrow as this crystal's in one that is really a metal, as r²SCAN's do in TaSe₂, though a real gap may also be wider."]}, "run_times": {"this_property": ["r²SCAN single point, 5 runs (28 atoms, 36 k-points, spin-polarised): 35 to 56 s each on 4 vCPUs (AMD EPYC), summing to 3.9 min.", "r²SCAN single point, 18 runs (spin-polarised): from 10 s (28 atoms, 36 k-points) to 34 s (56 atoms, 16 k-points) on 16 vCPUs (AMD EPYC), summing to 7.1 min.", "UppASD, classical Heisenberg Monte Carlo temperature scan with the model's ground state and spin waves (10 spins and 148 couplings per cell, supercells of some thousands of spins): 20 s on 16 vCPUs (AMD EPYC).", "Together these used 2.2 vCPU-hours."]}}